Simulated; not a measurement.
{"formula": "CsKPo2", "space_group": "P-6m2", "property": "refractive index and optical absorption", "method": {"name": "r²SCAN+rVV10 by independent particles, moved to HSE06's gap, without excitons, local fields, phonons or spin–orbit coupling", "program": "dft", "known_error": "In our test on PbTe, whose gap spin–orbit coupling nearly closes, this method falsely made it a solar cell of 28% efficiency."}, "notes": ["If p, d or f levels of Po form a band edge, spin–orbit coupling mixes them, which can brighten a weak or forbidden transition, though not one that parity forbids, and can shrink the spread between polarisations.", "The onsets share the error of HSE06's gap. We have no test against measurement on compounds of Po or At, and in our tests on 56 of Tl, Pb or Bi, HSE06 without spin–orbit coupling missed the measured gap by 0.5 eV on average, and was usually too wide.", "The remaining notes are on the crystal's structure and ground state.", "Nearly all the compounds of Po from which the hull is built are copies of like elements' compounds, so a missing competing phase is likelier than usual.", "Without spin–orbit coupling, the gap in r²SCAN+rVV10 of a compound of Pb, Bi or Po can be far wider than the real one, as it is in PbTe and Bi₂Te₃.", "With spin–orbit coupling a gap in r²SCAN+rVV10 is usually too narrow, so it needn't be nearer the real one than the gap without."], "caution": "Some of these results are doubtful; see the notes after them.", "values": {"refractive_index_at_long_wavelengths": 2.26, "electronic_permittivity": 5.09, "refractive_index_at_589_nm": 2.58, "refractive_index_at_589_nm_by_polarisation": {"across c": 2.02, "along c": 3.44}, "birefringence_at_long_wavelengths": 0.763, "birefringence_at_589_nm": 1.416, "abbe_number": null, "onset_of_direct_absorption_at_1_per_μm_eV": 1.77, "onset_above_band_gap_eV": 1.17, "onset_of_direct_absorption_at_10_per_μm_eV": 2.59, "direct_absorption_at_589_nm_per_μm": 0.95, "efficiency_of_an_ideal_solar_cell_0.5_μm_thick_by_direct_absorption_percent": 8.2}, "structure": {"cell": {"a": 5.849, "c": 6.874}, "sites": [["Cs", "1a", 0, 0, 0], ["K", "1d", "1/3", "2/3", 0.5], ["Po", "2i", "2/3", "1/3", 0.2831]], "relaxed_in": "r²SCAN+rVV10", "starting_structure": "a guess, made by putting other elements into another crystal's structure, with its cell estimated from like compounds, by learned potentials and a fit to DFT's volumes"}, "ground_state": {"method": "r²SCAN+rVV10", "program": "dft", "energy_above_hull_meV_per_atom": 63, "magnetic_order": "none"}, "notes_on_the_results": {"notes": ["Spin–orbit coupling takes much of HSE06's gap, so this spectrum, which lacks it, may be far from the real one.", "Every transition is moved up by 0.43 eV, which makes the least direct gap 1.09 eV, as in HSE06. The band gap in HSE06 is 0.59 eV, and without phonons nothing is absorbed between the two.", "The transition across r²SCAN+rVV10's least direct gap, at A, is weak: its Kane energy 2|p|²/m is 0.15 eV, as a mean over polarisations (0.23 across c and 0.00 along c). That is summed over the 2 transitions within about 0.03 eV of the lowest. The first transition at that point whose mean Kane energy is 1 eV or more lies 1.43 eV higher.", "Direct absorption that is under 1 per μm, but can still matter in a thick piece, begins at the least direct gap of 1.09 eV.", "Some polarisation reaches 1 per μm at 1.13 eV, and each has done so by 1.58 eV. But they don't all reach it at once until 3.29 eV. By axis, it is first reached at 1.13 eV across c and 1.57 eV along c.", "Up to 8 eV, the mean ε₂, smoothed by 0.1 eV, has peaks of 10 at 2.9 eV and 6.3 at 5.5 eV.", "Light of 589 nm lies above the direct gap, so the index there is the real part of a complex one, which we haven't tested and which can change fast with the wavelength. The mean index rises by 0.7934 from 656 to 486 nm, for an Abbe number of 2.0, which doesn't count, since the crystal absorbs at or near those wavelengths.", "Sunlight (AM1.5G) offers 62.6 mA/cm² above the band gap of 0.59 eV, of which a film 500 nm thick on a mirror, with no reflection at its front, absorbs 29.3 by direct transitions. With only the radiative loss of a perfect absorber with that gap, a film's efficiency would be 8.2%. With so indirect a gap a real film also absorbs with a phonon's help, as silicon does, and could be far more efficient.", "Spin–orbit coupling, which is left out, narrows the least direct gap by 0.41 eV, and may move the onsets by as much. The absorption at 589 nm could then be much stronger. A solar cell's efficiency could be far from this one.", "Spin–orbit coupling may invert these bands, which would make this spectrum's edge false.", "The remaining notes are on the crystal's structure and ground state.", "Spin–orbit coupling takes the ground state's density of states at the Fermi level from 0.00 to 0.25 per eV per atom."]}, "run_times": {"this_property": ["HSE06 single point with band energies (4 atoms, 100 k-points, bands at 4 k-points): 28 s on 16 vCPUs (Intel Xeon).", "r²SCAN+rVV10 single point with independent-particle optics, 2 runs (4 atoms, 180 k-points): 18 s (1 k-point for the optics, 9 empty bands) and 2.1 min (34 empty bands, k·p interpolation between the k-points) on 4 vCPUs (Intel Xeon).", "Together these used 17 vCPU-minutes."]}}